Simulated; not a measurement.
{"formula": "Cs2Hg3S4", "space_group": "Ibam", "property": "Bader charges", "method": {"name": "r²SCAN+rVV10, with Bader's analysis of the density", "program": "our DFT code", "known_error": "In our tests on over 100 crystals, our DFT code's and VASP's mean charges of an element differed by 0.01 e in the median, and by about 0.3 e at most, in perchlorates, where our DFT code's match a calculation with all the electrons."}, "notes": ["A Bader charge is not an oxidation state: in a salt it's usually smaller, and in an alloy it also counts how the atoms share the space.", "Our own script averages the atoms' charges, and gives any maximum of the density on a bond between two like atoms of a non-metal or metalloid to those atoms.", "The values leave out spin–orbit coupling.", "The remaining notes are on the crystal's structure and ground state.", "The gap in r²SCAN+rVV10 is typically 20 to 30% too narrow, by our tests."], "structure": {"cell": {"a": 6.252, "b": 11.627, "c": 14.379}, "sites": [["Cs", "8j", 0.2407, 0.3799, 0], ["Hg", "4a", 0, 0, 0.25], ["Hg", "8g", 0, 0.3431, 0.25], ["S", "16k", 0.2215, 0.1326, 0.1414]], "relaxed_in": "r²SCAN+rVV10", "starting_structure": "a measured one from the Crystallography Open Database"}, "values": {"mean_charges_e": {"Cs": 0.82, "Hg": 0.5, "S": -0.79}, "mean_basin_volumes_Å3": {"Cs": 35.7, "Hg": 24.5, "S": 29.1}}, "ground_state": {"method": "r²SCAN+rVV10", "program": "our DFT code", "energy_above_hull_meV_per_atom": 0, "magnetic_order": "none"}, "run_times": {"this_property": ["Our DFT code, r²SCAN+rVV10 single point with Bader charges (18 atoms, 80 k-points): 15 s on 16 vCPUs (AMD EPYC)."]}}